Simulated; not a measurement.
{"formula": "SrZnCr2O8", "space_group": "R-3", "property": "electric field gradients and quadrupole couplings", "method": {"name": "r²SCAN", "program": "dft", "known_error": "In our tests on 74 crystals, 83 quadrupole couplings of various elements lay typically 10% from the measured ones, and within 25% four times in five, though small ones can be far off."}, "notes": ["The gradients are for atoms at rest. Vzz is the tensor's principal value of largest size. A coupling is the size of eQVzz/h, for the isotope's tabulated quadrupole moment Q (Stone, IAEA, INDC(NDS)-0833, 2021). A site's number counts its element's sites in the structure's order.", "The remaining notes are on the crystal's structure and ground state.", "In a chromate or an alkali metal's vanadate, the gap in r²SCAN can be too wide, as four were by 15 to 23% in our tests."], "values": {"sites": {"Sr": {"Vzz_1e21_V_per_m2": -0.79, "asymmetry": 0.0, "isotope": "87Sr", "quadrupole_coupling_size_MHz": 5.84, "highest_NQR_line_MHz": 0.973}, "Zn": {"Vzz_1e21_V_per_m2": -0.61, "asymmetry": 0.0, "Vzz_axis": "along c", "isotope": "67Zn", "quadrupole_coupling_size_MHz": 1.8, "highest_NQR_line_MHz": 0.54}, "Cr": {"Vzz_1e21_V_per_m2": 2.72, "asymmetry": 0.0, "isotope": "53Cr", "quadrupole_coupling_size_MHz": 9.86, "highest_NQR_line_MHz": 4.93}, "O1": {"Vzz_1e21_V_per_m2": 2.93, "asymmetry": 0.0, "isotope": "17O", "quadrupole_coupling_size_MHz": 1.81, "highest_NQR_line_MHz": 0.544}, "O2": {"Vzz_1e21_V_per_m2": 3.59, "asymmetry": 0.52, "isotope": "17O", "quadrupole_coupling_size_MHz": 2.22, "highest_NQR_line_MHz": 0.635}}}, "structure": {"cell": {"a": 4.942, "c": 21.177}, "sites": [["Sr", "3a", 0, 0, 0], ["Zn", "3b", 0, 0, 0.5], ["Cr", "6c", 0, 0, 0.2468], ["O", "6c", 0, 0, 0.3241], ["O", "18f", 0.0033, 0.3198, 0.2246]], "relaxed_in": "r²SCAN", "starting_structure": "a calculated one from the Alexandria database"}, "ground_state": {"method": "r²SCAN", "program": "dft", "energy_above_hull_meV_per_atom": 55, "magnetic_order": "none"}, "run_times": {"this_property": ["r²SCAN single point with electric field gradients (12 atoms, 256 k-points): 11 s on 4 vCPUs (AMD EPYC)."]}}